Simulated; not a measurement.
{"formula": "CoSF", "space_group": "P2/m", "property": "infrared spectrum", "method": {"name": "r²SCAN, from the harmonic vibrations at Γ and the Born charges, with those charges from Berry phases, and with the electronic permittivity in HSE06", "program": "dft", "known_error": "In our tests of r²SCAN on 200 measured infrared and Raman lines of 41 crystals, half of the frequencies were within 1.6% and nine in ten within 7%, soft ones worst, but no intensity was compared with a measurement; none of those tests was on a magnet."}, "notes": ["In our tests HSE06's electronic permittivity was 5% below the measured one in MnO, and 7 to 25% below PBEsol+U's in four oxides.", "By symmetry, the optical modes are 4Ag + 2Bg, seen in Raman spectra alone; and 3Au + 6Bu, seen in infrared spectra alone.", "Only a few kinds of bond are examined in naming a mode's motion, so it may also stretch others.", "The lines are at their harmonic, transverse frequencies. Stability away from Γ wasn't calculated. Intensities are areas, averaged over directions and for a mole of the formula as it's written. A relative one has the largest as 100, and is null where symmetry forbids the line. Brackets give the direction of the field that is absorbed. Only the main shares of the kinetic energy are given.", "The remaining notes are on the crystal's structure and ground state.", "r²SCAN can choose the wrong magnetic order, or give one to a crystal that really has none."], "caution": "Some of these results are doubtful; see the notes after them.", "structure": {"cell": {"a": 4.422, "b": 3.245, "c": 5.65, "beta": 96.63}, "sites": [["Co", "1a", 0, 0, 0], ["Co", "1h", 0.5, 0.5, 0.5], ["S", "2m", 0.2066, 0, 0.6168], ["F", "2n", 0.2482, 0.5, 0.138]], "relaxed_in": "r²SCAN", "starting_structure": "a calculated one from the Open Quantum Materials Database"}, "values": {"infrared_active_lines": 9, "strongest_line_cm-1": 306, "its_intensity_km_per_mol": 156, "total_intensity_km_per_mol": 402, "highest_polar_longitudinal_frequency_cm-1": 388, "lines": [{"frequency_cm-1": 123, "symmetry": "Au (∥ b)", "relative_intensity": 0, "raman_active": false, "kinetic_energy": "Co 70%, S 15%"}, {"frequency_cm-1": 145, "symmetry": "Bu (⊥ b)", "relative_intensity": 6, "raman_active": false, "kinetic_energy": "Co 83%"}, {"frequency_cm-1": 189, "symmetry": "Bu (⊥ b)", "relative_intensity": 15, "raman_active": false, "kinetic_energy": "Co 74%, F 24%"}, {"frequency_cm-1": 195, "symmetry": "Bg", "relative_intensity": null, "raman_active": true, "kinetic_energy": "F 100%", "motion": "stretches Co–F"}, {"frequency_cm-1": 224, "symmetry": "Bu (⊥ b)", "relative_intensity": 26, "raman_active": false, "kinetic_energy": "F 66%, Co 34%"}, {"frequency_cm-1": 228, "symmetry": "Ag", "relative_intensity": null, "raman_active": true, "kinetic_energy": "F 99%"}, {"frequency_cm-1": 288, "symmetry": "Bu (⊥ b)", "relative_intensity": 7, "raman_active": false, "kinetic_energy": "S 59%, Co 41%"}, {"frequency_cm-1": 306, "symmetry": "Au (∥ b)", "relative_intensity": 100, "raman_active": false, "kinetic_energy": "F 66%, Co 34%", "motion": "stretches Co–F"}, {"frequency_cm-1": 315, "symmetry": "Bg", "relative_intensity": null, "raman_active": true, "kinetic_energy": "S 100%"}, {"frequency_cm-1": 323, "symmetry": "Bu (⊥ b)", "relative_intensity": 97, "raman_active": false, "kinetic_energy": "F 67%, Co 27%", "motion": "stretches Co–F"}, {"frequency_cm-1": 335, "symmetry": "Bu (⊥ b)", "relative_intensity": 5, "raman_active": false, "kinetic_energy": "S 60%, Co 34%"}, {"frequency_cm-1": 344, "symmetry": "Ag", "relative_intensity": null, "raman_active": true, "kinetic_energy": "S 87%"}, {"frequency_cm-1": 372, "symmetry": "Au (∥ b)", "relative_intensity": 2, "raman_active": false, "kinetic_energy": "S 55%, Co 42%"}, {"frequency_cm-1": 389, "symmetry": "Ag", "relative_intensity": null, "raman_active": true, "kinetic_energy": "F 73%, S 27%", "motion": "stretches Co–F"}, {"frequency_cm-1": 420, "symmetry": "Ag", "relative_intensity": null, "raman_active": true, "kinetic_energy": "S 85%", "motion": "stretches S–S"}]}, "ground_state": {"method": "r²SCAN", "program": "dft", "energy_above_hull_meV_per_atom": 137, "magnetic_order": "antiferromagnetic"}, "notes_on_the_results": {"notes": ["The second strongest line, at 323 cm⁻¹, is 97% as strong as the strongest, so a small error could make them change places.", "The Born charges, as means over directions and each element's atoms, are 1.21 for Co, 0.09 for S and −1.30 for F. A line's dipole needn't follow from the mean Born charges, since their principal values run from 0.10 to 2.43 for Co, from −0.28 to 0.45 for S and from −1.59 to −0.84 for F.", "The remaining notes are on the crystal's structure and ground state.", "Without a U, the gap in r²SCAN of a compound with moments on an open d shell can be several times too narrow."]}, "run_times": {"this_property": ["r²SCAN finite-difference Γ-point phonons with their ground state (12 atoms, 150 k-points, spin-polarised): 2.6 min on 16 vCPUs (AMD EPYC).", "r²SCAN single point with Berry-phase polarisation, 13 runs (12 atoms, 360 k-points, spin-polarised): 14 to 66 s each on 16 vCPUs (AMD EPYC), summing to 9.7 min.", "HSE06 single point (12 atoms, 48 k-points, spin-polarised): 27 s on 16 vCPUs (AMD EPYC).", "HSE06 DFPT permittivity and Born charges with their ground state (12 atoms, 48 k-points, further k-points of its own for the field's response, spin-polarised): 5.9 min on 32 vCPUs (AMD EPYC).", "Together these used 6.5 vCPU-hours."]}}